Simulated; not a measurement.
{"formula": "Cs2K2CdSb2", "space_group": "R-3m", "property": "band gap", "method": {"name": "HSE06, without phonons or spin–orbit coupling, but for the values that name the coupling", "program": "dft", "known_error": "In our tests on 150 semiconductors to which it gave 1 to 4 eV, HSE06 missed the measured gap by 0.3 eV on average, and was up to about 1 eV too narrow in ionic ones."}, "notes": ["The change that spin–orbit coupling makes to the gap is from HSE06 made self-consistent with it.", "In our tests on 16 gaps under 4 eV, HSE06 with the coupling was 0.2 eV narrower than measured on average, and it can be 1 eV narrower in an ionic crystal.", "Coordinates of k are in the reciprocal axes of the conventional cell."], "structure": {"cell": {"a": 6.138, "c": 31.842}, "sites": [["Cs", "6c", 0, 0, 0.2046], ["K", "6c", 0, 0, 0.3827], ["Cd", "3a", 0, 0, 0], ["Sb", "6c", 0, 0, 0.0831]], "relaxed_in": "r²SCAN+rVV10", "starting_structure": "a calculated one from the Open Quantum Materials Database"}, "values": {"band_gap_eV": 1.31, "gap_type": "indirect", "valence_top_at": "zone-boundary point k = (0.5, 0, 0.5)", "conduction_bottom_at": "Γ", "least_direct_gap_eV": 1.43, "least_direct_gap_at": "Γ", "band_gap_with_spin_orbit_eV": 1.25, "gap_type_with_spin_orbit": "direct, or nearly so", "least_direct_gap_with_spin_orbit_eV": 1.25}, "ground_state": {"method": "r²SCAN+rVV10", "program": "dft", "energy_above_hull_meV_per_atom": 32, "band_gap_eV": 1.0, "band_gap_with_spin_orbit_eV": 0.97, "magnetic_order": "none"}, "run_times": {"this_property": ["HSE06 single point with band energies, 2 runs (7 atoms): 10 s (16 k-points, bands at 1 k-point) and 28 s (49 k-points, bands at 5 k-points) on 16 vCPUs.", "HSE06+SOC single point with band energies (7 atoms, 16 k-points, bands at 1 k-point): 59 s on 16 vCPUs (AMD EPYC).", "Together these used 26 vCPU-minutes."]}}